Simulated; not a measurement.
{"formula": "La3Au2Ga9", "space_group": "Immm", "property": "Mössbauer parameters", "of": {"nucleus": "197Au"}, "method": {"name": "r²SCAN", "program": "dft", "known_error": "Those of linear gold(I) were 11 to 38% too small, and those of square-planar gold(III) up to 1.9 mm/s off, most of all where the measured one is near zero."}, "notes": ["Spin–orbit coupling is left out, which can move the gradients at and beside Au. In our tests it moved some heavy elements' by next to nothing, and Bi's in Bi₂Se₃ by over half.", "The line was fitted to shifts from −1.47 to +2.45 mm/s, so one outside that range may be further off."], "structure": {"cell": {"a": 4.383, "b": 10.158, "c": 12.896}, "sites": [["La", "2a", 0, 0, 0], ["La", "4i", 0, 0, 0.3214], ["Au", "4h", 0, 0.2269, 0.5], ["Ga", "2d", 0.5, 0, 0.5], ["Ga", "8l", 0, 0.2703, 0.1381], ["Ga", "8l", 0, 0.3727, 0.3313]], "relaxed_in": "r²SCAN", "starting_structure": "a calculated one from the Alexandria database"}, "values": {"sites": {"Au": {"isomer_shift_mm_per_s": null, "quadrupole_splitting_mm_per_s": 0.12, "Vzz_1e21_V_per_m2": 1.16, "asymmetry": 0.21, "Vzz_axis": "along a"}}}, "ground_state": {"method": "r²SCAN", "program": "dft", "energy_above_hull_meV_per_atom": 82, "magnetic_order": "none"}, "notes_on_the_results": {"notes": ["The parameters are for atoms at rest. Velocities are for the γ ray of 77.3 keV. The splitting has the sign of eQVzz, for the ground level's tabulated quadrupole moment Q of +547 mb (Stone, IAEA, INDC(NDS)-0833, 2021).", "At Au the isomer shift comes out as +3.06 mm/s.", "At Au, a coarser mesh of k-points changes the quadrupole splitting by 0.02 mm/s.", "By Löwdin's projections in the DFT code, Au's d orbitals hold 9.54 electrons, and dxy + dx²−y² − (dxz + dyz)/2 − dz² is −0.02, with z along the axis of Vzz. These counts move charge from anions to cations, so they compare only between sites with like neighbours, and to about 0.03 electron. A positive imbalance makes Vzz more positive, but uneven p orbitals, which aren't counted, often outweigh it.", "The isomer shift is against a source in Pt, from the density at the nucleus by a straight line that is fitted to the measured shifts of 12 sites. It misses those by nearly a fifth of their range, so the shift isn't given as a value."]}, "run_times": {"this_property": ["r²SCAN single point with electric field gradients (14 atoms, 675 k-points): 64 s on 4 vCPUs (Intel Xeon).", "r²SCAN single point with electric field gradients on a coarser k-mesh as a check (14 atoms, 324 k-points): 1.9 min on 4 vCPUs (Intel Xeon).", "r²SCAN single point (14 atoms, 324 k-points): 24 s on 16 vCPUs (Intel Xeon).", "Together these used 18 vCPU-minutes."]}}